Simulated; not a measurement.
{"formula": "Zn2SiS4", "space_group": "I-42m", "property": "Seebeck coefficient against doping and temperature", "of": {"carriers": "electrons"}, "method": {"name": "Boltzmann equation at a constant relaxation time, on r²SCAN's bands with spin–orbit coupling", "program": "The DFT code and BoltzTraP2 26.3.1", "known_error": "In our only tests with gaps over 1 eV in r²SCAN, on three oxides and TiCoSb, whose gaps reach 2.2 eV, it fell short of all 14 measured coefficients, typically by a third."}, "notes": ["BoltzTraP2 interpolated the bands from 172 k-points that symmetry leaves distinct, and misses further points near the edges by about 1 meV.", "Each mass is that of one parabolic band with as many electrons and the same conductivity or Seebeck coefficient.", "The values without an axis are for grains of all orientations side by side.", "While one sign of carrier conducts, the coefficient depends on how the relaxation time changes with energy, and not on its length. The second set of values has scattering in proportion to the density of states, which in doped crystals missed measurements by more, nearly always falling short, and sometimes had the wrong sign.", "Doping only moves the Fermi level in the static crystal's bands, which is crude at 10²¹ per cm³. Phonon drag and polarons are left out, and whether the crystal can be so doped or so heated isn't calculated.", "The remaining notes are on the crystal's structure and ground state.", "The gap in r²SCAN is typically 20 to 30% too narrow, by our tests."], "values": {"net_doping_per_cm3": [1e+18, 1e+19, 1e+20, 1e+21], "seebeck_coefficient_microvolt_per_K": {"300 K": [-370, -182, -53, -49], "600 K": [-465, -272, -124, -88], "900 K": [-552, -358, -200, -119]}, "seebeck_coefficient_with_scattering_by_density_of_states_microvolt_per_K": {"300 K": [-324, -143, -26, -19], "600 K": [-409, -216, -50, 2], "900 K": [-462, -266, -87, 8]}, "seebeck_coefficient_by_axis_microvolt_per_K": {"a": {"300 K": [-368, -180, -51, -46], "600 K": [-460, -266, -114, -85], "900 K": [-540, -345, -185, -117]}, "c": {"300 K": [-386, -196, -64, -52], "600 K": [-494, -302, -165, -93], "900 K": [-604, -410, -250, -124]}}, "conductivity_over_relaxation_time_1e18_per_ohm_m_s": {"300 K": [0.081, 0.8, 7.2, 49], "600 K": [0.077, 0.76, 6.8, 47], "900 K": [0.068, 0.67, 6.1, 44]}, "conductivity_over_relaxation_time_by_axis_1e18_per_ohm_m_s": {"a": {"300 K": [0.11, 1.0, 8.9, 47], "600 K": [0.096, 0.95, 8.2, 46], "900 K": [0.082, 0.81, 7.1, 44]}, "c": {"300 K": [0.034, 0.35, 3.9, 52], "600 K": [0.037, 0.37, 4.1, 49], "900 K": [0.04, 0.4, 4.2, 44]}}, "fermi_level_above_the_conduction_band_bottom_eV": {"300 K": [-0.05, 0.03, 0.19, 0.45], "600 K": [-0.15, -0.02, 0.17, 0.44], "900 K": [-0.28, -0.1, 0.12, 0.41]}, "conductivity_mass_in_electron_masses": {"300 K": [0.35, 0.35, 0.39, 0.58], "600 K": [0.37, 0.37, 0.41, 0.6], "900 K": [0.41, 0.42, 0.46, 0.64]}, "seebeck_mass_in_electron_masses": {"300 K": [0.38, 0.38, 0.39, 1.6], "600 K": [0.4, 0.41, 0.51, 1.6], "900 K": [0.53, 0.54, 0.69, 1.5]}, "highest_power_factor_over_relaxation_time_1e10_W_per_m_K2_s": {"300 K": 12, "600 K": 36, "900 K": 63}, "doping_at_that_power_factor_per_cm3": {"300 K": 7e+20, "600 K": 1e+21, "900 K": 1e+21}, "seebeck_coefficient_at_that_power_factor_microvolt_per_K": {"300 K": -58, "600 K": -88, "900 K": -119}, "with_a_coefficient_of_at_least_100_microvolt_per_K": {"highest_power_factor_over_relaxation_time_1e10_W_per_m_K2_s": {"300 K": 2.8, "600 K": 35}, "doping_at_that_power_factor_per_cm3": {"300 K": 2e+19, "600 K": 7e+20}, "seebeck_coefficient_at_that_power_factor_microvolt_per_K": {"300 K": -138, "600 K": -101}}, "gap_of_these_bands_eV": 3.43}, "structure": {"cell": {"a": 5.47, "c": 9.676}, "sites": [["Zn", "4d", 0, 0.5, 0.25], ["Si", "2a", 0, 0, 0], ["S", "8i", 0.2352, 0.2352, 0.1146]], "relaxed_in": "r²SCAN", "starting_structure": "a calculated one, made by putting other elements into a structure from the Materials Project or the Crystallography Open Database and relaxing it with the learned potential PET-OMat"}, "ground_state": {"method": "r²SCAN", "program": "dft", "energy_above_hull_meV_per_atom": 5, "magnetic_order": "none"}, "notes_on_the_results": {"notes": ["The bands have a gap of 3.43 eV, against a gap of 3.43 eV without spin–orbit coupling.", "Within 0.3 eV of their bottom, the conduction bands have minima at Γ (one valley).", "The highest power factor is sought among the dopings of 10¹⁷ to 10²¹ per cm³ that give the coefficient the carriers' own sign, and leave the Fermi level within 0.5 eV of the gap. At 600 and 900 K it is still rising at one of those limits. At 300 and 600 K its coefficient is under 100 μV/K in size, so the carriers' own conduction of heat would leave a poor thermoelectric."]}, "run_times": {"this_property": ["r²SCAN+SOC single point with band energies, 3 runs (7 atoms, 75 k-points): from 7 s (bands at 30 k-points) to 15 s (bands at 148 k-points) on 16 vCPUs (AMD EPYC), summing to 29 s.", "BoltzTraP2, band interpolation and Boltzmann transport (7 atoms, 16 bands, 172 irreducible k-points): 8 s on 4 vCPUs (Intel Xeon).", "BoltzTraP2, band interpolation and search for valleys (7 atoms, 16 bands, 172 irreducible k-points): 3 s on 4 vCPUs (Intel Xeon).", "Together these used 8.5 vCPU-minutes."]}}